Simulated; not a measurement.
{"formula": "Na3MoO4Cl", "space_group": "P4/nmm", "property": "relaxed structure and ground state", "method": {"name": "r²SCAN+D3", "program": "dft", "in_general": "The crystal is relaxed with density functional theory in a plane-wave PAW code, using r²SCAN+D3, with spin. That is r²SCAN, a meta-GGA functional, with the D3(BJ) correction for dispersion forces. DFT starts from a learned potential's guess (PET-MAD or PET-OMat) where that lies near the starting structure, and from the starting structure too where the guess goes far. A few collinear magnetic orders are tried wherever a moment survives, and the relaxation keeps the starting symmetry unless such an order lowers it. All this is at 0 K, for perfectly ordered crystals, without zero-point energy, spin–orbit coupling or a Hubbard U. D3 adds an attraction between pairs of atoms, whose strength goes by their elements and their numbers of neighbours. It is used with Becke–Johnson damping and without its three-body term. D4 has one, but its pair terms differ too, since they depend on charges and have other fitted numbers. In the binding between layers, chains or molecules, that difference outweighed the triples in about half of 38 crystals that we compared. For some elements the pairs' strength can change abruptly with the number of neighbours, which put steps of up to 75 meV per atom in the energies of their measured crystals as we scaled the cells. Such steps turned up with Cr, Mn, Fe, Co, Ni, Ge, Mo, Tc, Ru, Pd, In, Sn, W, Re, Tl and Pb, though seldom with some of them."}, "notes": ["The dispersion term of r²SCAN+D3 can change abruptly with an atom's number of neighbours. As we scaled measured crystals' cells, this put steps of up to 13 meV per atom in the energies of some with Mo. We didn't check this crystal or its elements' references for such a step. One could make its cell and energy wrong."], "structure": {"origin_choice": 2, "cell": {"a": 7.405, "c": 5.264}, "sites": [["Na", "2c", 0.25, 0.25, 0.3539], ["Na", "4d", 0, 0, 0], ["Mo", "2b", 0.75, 0.25, 0.5], ["O", "8i", 0.25, 0.5594, 0.2971], ["Cl", "2c", 0.25, 0.25, 0.8386]], "relaxed_in": "r²SCAN+D3", "starting_structure": "a measured one from the Crystallography Open Database", "before_relaxation": {"space_group": "P4/nmm", "origin_choice": 2, "cell": {"a": 7.494, "c": 5.341}, "sites": [["Na", "2c", 0.25, 0.25, 0.3642], ["Na", "4d", 0, 0, 0], ["Mo", "2b", 0.75, 0.25, 0.5], ["O", "8i", 0.25, 0.5616, 0.3025], ["Cl", "2c", 0.25, 0.25, 0.8478]]}}, "values": {"volume_Å3_per_atom": 16.04, "density_g_per_cm3": 3.04, "formation_energy_eV_per_atom": -2.229, "band_gap_eV": 4.79, "least_direct_gap_eV": 4.83, "magnetic_order": "none"}, "measured": ["Measured at an unlisted temperature: a = 7.494 Å and c = 5.341 Å (Han et al., Journal of Solid State Chemistry, 2016; COD 1561543). The relaxed volume is 3.8% smaller. In the measured cell, the relaxed fractional coordinates put every atom within 0.06 Å of its measured place."], "notes_on_the_results": {"notes": ["Relaxed Na₃MoO₄Cl: space group P4/nmm, 18 atoms in the primitive cell, 16.04 Å³ per atom, 3.04 g/cm³", "Neighbours: Na1 has 4 O at 2.31 Å and 2 Cl at 2.55 and 2.71 Å [NaO₄Cl₂ octahedron, angles 83 to 97°]. Na2 has 4 O at 2.46 Å and 2 Cl at 2.75 Å [NaO₄Cl₂ octahedron, angles 79 to 101°]. Mo has 4 O at 1.77 Å [MoO₄ tetrahedron]. O has 1 Mo at 1.77 Å and 3 Na (1 at 2.31 and 2 at 2.46 Å). Cl has 6 Na (1 at 2.55, 1 at 2.71 and 4 at 2.75 Å). The shortest Na–Na distance is 3.21 Å and Na–Mo 3.71 Å.", "Formation energy: −2.229 eV per atom, from bcc Na (space group Im-3m), bcc Mo (space group Im-3m), O₂ molecules and Cl₂ molecules.", "Magnetism: no moments survive from a start with parallel spins.", "Band gap (r²SCAN+D3): 4.79 eV, indirect, from Z to Γ. The least direct gap is 4.83 eV, at Γ."]}, "run_times": {"this_calculation": ["r²SCAN+D3 single point, 2 runs (18 atoms): 10 s (175 k-points) and 11 s (45 k-points, spin-polarised) on 4 vCPUs (AMD EPYC).", "r²SCAN+D3 relaxation (18 atoms, 45 k-points, 6 steps): 10 s on 4 vCPUs (AMD EPYC).", "r²SCAN+D3 single point with band energies (18 atoms, 45 k-points, bands at 44 k-points): 5 s on 16 vCPUs (AMD EPYC).", "r²SCAN+D3 single point with band energies (18 atoms, 45 k-points, bands at 16 k-points): 7 s on 4 vCPUs (AMD EPYC).", "s-dftd3, D3 dispersion energies at several volumes (18 atoms): 1 s on 4 vCPUs (AMD EPYC).", "Together these used 3.9 vCPU-minutes."]}}